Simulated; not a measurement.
{"material": "amorphous LaAlO₃", "defect": "Al in place of La", "method": "These results are calculated by density functional theory, in the hybrid HSE06 unless a key names another functional. The film is modelled by 6 periodic cells, with no surface, which were chosen from 8 for a low energy and a wide gap. First the learned potential PET-MAD-S 1.6 quenched them from the melt at about 60 K/ps, with springs to keep hot anions from pairing. r²SCAN then aged each by keeping whichever of over 100 local disturbances lowered it, and r²SCAN+rVV10 relaxed it to zero stress. Plain r²SCAN then relaxed its atoms once more. Each site is a random La atom of a cell. The film only relaxes about the defect, and isn't melted or annealed with it, so an impurity that was there during growth may be bonded otherwise. Our plane-wave PAW DFT code relaxed each charge at fixed volume and spin, first in r²SCAN (500 eV) from distorted starts and from the neighbouring charges' structures, and then in HSE06 (450 eV) from the best of those, at the k-point (¼, ¼, ¼), with Γ too for the band edges. Spin–orbit coupling and zero-point motion are left out. Charged cells have Kumagai and Oba's correction, and vertical levels that of Gake et al., both in our own code, with the film's dielectric constants from perturbation theory in r²SCAN, at Γ in one to three of its cells.", "known_error": "In our tests, mostly on vacancies, H and main-group guests in oxides and nitrides, a site's thermodynamic level in HSE06 moved by 0.05 eV in VASP at the same structures (root mean square), by 0.2 in a cell four times as large, and by 0.2 with 60% more starts, which moved a mean of six sites by 0.1. Most hardly moved, and a few by 1 eV or more. Those starts moved HSE06's vertical levels by 0.4 eV, and formation energies in both HSE06 and r²SCAN by 0.2, apart from two sites in Si₃N₄. Where we compared them, HSE06's gaps of such cells lay from about 1.5 eV under measured ones (SiO₂ and AlN) to about 1 over (Nb₂O₅), so whether a level near an edge is in a real film's gap isn't settled.", "check_against_measurements": "In HSE06, eleven vertical levels in amorphous oxides were 0.9 eV from measured absorption, photoemission and detrapping energies (root mean square), which misses our bar of 0.6, though an absorption also has the attraction that these leave out. The error in a change was 1.2 eV, against 2.1 for predicting none. HSE06's thermodynamic levels in two silicate glasses failed against redox potentials in melts: under 80% of pairs were in order, and changes were worse than predicting none. A melt compensates each charge and these cells don't, and the errors follow the defect's charge, by about 1 eV for each unit.", "definitions": "A level is the Fermi level at which two relaxed charges are equal in energy, whatever barrier lies between them. A vertical level keeps the atoms of its first charge, and has no attraction between electron and hole. Each method's edges are its own highest filled and lowest empty levels of the same cell with nothing added. They can be tail states, and they and the film's own traps can lie on the miscoordinated atoms that a fast quench leaves. U is the level at which a charge gains an electron less that at which it loses one. It is given only at sites where every carrier is on or beside the defect, and the spin on the Al changes in both steps with no bond between anions made or broken, so its mean needn't be the difference of the mean levels. A carrier counts as spread if under about half of it lies in a sphere of 15 atoms' volume. So small a cell can't hold a shallow, hydrogen-like state. A state with no unpaired electron is spin-restricted. Each method has its own state of each charge, which is the lowest that it found, except that one with a spread carrier has to be 0.7 eV lower to count, and one with a carrier trapped elsewhere 0.5 eV. Charges that weren't tried can be lower, as the film itself can trap further carriers. A bond is any contact within 0.45 Å of the covalent radii's sum that no third atom bridges at over 80°. Formation energies have the Fermi level at the method's own valence edge, and exchange atoms with fcc Al and double hcp La. They leave out what the glass itself gained, where undoing the defect shows a gain. If the Al held all the change, its formal valence would be the charge plus 3. An atom's spin or share is that in its Voronoi cell.", "charges_tried": ["+1", "0", "−1"], "site": "1 of 6", "place_angstrom": [1.24, 11.2, 8.58], "bonds_of_the_La_that_was_there_in_r2scan": "O at 2.30, O at 2.36, O at 2.47, O at 2.48, O at 2.55, O at 2.60, O at 2.65 Å", "the_host_cells_atoms_by_number_of_bonds_in_r2scan": {"Al": {"4": 18, "5": 3}, "La": {"6": 6, "7": 9, "8": 5, "9": 1}, "O": {"3": 19, "4": 42, "5": 2}}, "structure_before_relaxing_made_from_the_r2scan_host": {"lattice_angstrom": [[11.308, -0.097, 0.206], [-0.097, 11.416, 0.007], [0.204, 0.007, 11.607]], "positions_angstrom": {"Al1": [1.47, 2.74, 6.25], "Al2": [2.61, 8.55, 4.9], "Al3": [5.11, 5.37, 9.05], "Al4": [10.72, 0.56, 5.37], "Al5": [3.9, 3.0, 1.41], "Al6": [9.84, 9.94, 7.42], "Al7": [2.59, 4.5, 3.79], "Al8": [10.85, 7.65, 5.43], "Al9": [9.4, 4.23, 0.49], "Al10": [3.88, 0.74, 11.05], "Al11": [4.68, 2.21, 4.29], "Al12": [1.26, 10.45, 0.66], "Al13": [3.54, 9.13, 10.35], "Al14": [1.08, 6.88, 10.67], "Al15": [7.06, 7.38, 7.76], "Al16": [10.46, 9.15, 10.4], "Al17": [0.74, 9.8, 3.15], "Al18": [0.61, 4.41, 1.35], "Al19": [4.67, 7.02, 3.39], "Al20": [3.34, 0.16, 5.91], "Al21": [7.64, 9.97, 2.11], "La22": [6.93, 4.98, 2.39], "La23": [7.05, 3.17, 10.75], "La24": [7.0, 4.27, 6.32], "La25": [4.63, 10.68, 2.52], "La26": [1.61, 1.46, 2.86], "La27": [2.09, 5.69, 7.29], "La28": [3.55, 5.96, 0.56], "La29": [10.14, 7.19, 1.77], "La30": [7.06, 10.79, 10.01], "La31": [7.03, 7.64, 11.42], "La32": [4.37, 8.85, 7.37], "La33": [9.77, 5.81, 8.59], "La34": [1.37, 3.31, 9.9], "La35": [10.24, 0.76, 11.65], "La36": [6.98, 11.3, 6.13], "La37": [7.73, 7.98, 4.71], "La38": [4.73, 2.14, 8.08], "La39": [10.33, 4.53, 4.85], "La40": [9.42, 1.89, 8.11], "La41": [8.16, 1.67, 3.16], "O42": [8.83, -0.09, 1.9], "O43": [5.46, 1.11, 10.31], "O44": [1.05, 4.07, 3.05], "O45": [3.28, 5.95, 3.18], "O46": [8.37, 1.33, 10.23], "O47": [6.22, 4.05, 8.69], "O48": [2.42, 3.74, 0.78], "O49": [3.03, 7.37, 6.08], "O50": [0.83, 0.72, 0.96], "O51": [9.27, 3.98, 6.99], "O52": [4.03, 8.61, 3.82], "O53": [9.3, 4.18, 10.26], "O54": [8.14, 8.28, 2.21], "O55": [8.94, 9.78, 10.97], "O56": [5.25, 9.03, 9.96], "O57": [11.01, 3.25, 0.4], "O58": [10.76, 9.21, 8.68], "O59": [0.01, 11.2, 3.86], "O60": [0.2, 9.25, 1.59], "O61": [5.29, 3.91, 0.98], "O62": [2.28, 4.11, 5.46], "O63": [8.03, 6.43, 6.65], "O64": [5.95, 1.5, 3.35], "O65": [5.06, 2.96, 5.77], "O66": [0.86, 5.82, 9.3], "O67": [6.89, 10.2, 3.76], "O68": [5.47, 5.98, 10.64], "O69": [3.55, 4.52, 8.88], "O70": [0.3, 2.2, 5.05], "O71": [9.04, 0.99, 5.26], "O72": [10.21, 4.85, 2.09], "O73": [9.87, 6.86, 4.19], "O74": [2.8, 9.53, 8.83], "O75": [7.05, 1.78, 7.45], "O76": [2.47, 1.4, 6.81], "O77": [3.68, 3.2, 3.19], "O78": [5.31, 6.98, 1.72], "O79": [2.21, 10.49, 2.44], "O80": [11.23, 1.38, 9.61], "O81": [0.78, 3.56, 7.61], "O82": [0.45, 10.33, 10.75], "O83": [5.43, 6.63, 7.86], "O84": [3.59, 0.8, 4.32], "O85": [8.13, 3.95, 4.2], "O86": [8.21, 5.77, 0.66], "O87": [6.28, 10.05, 0.96], "O88": [6.06, 6.34, 4.24], "O89": [0.99, 5.96, 0.57], "O90": [4.71, 11.34, 6.86], "O91": [3.79, 1.29, 1.13], "O92": [8.23, 3.04, 1.16], "O93": [2.86, 1.42, 9.79], "O94": [11.26, 6.31, 6.47], "O95": [3.17, 10.48, 11.45], "O96": [10.81, 7.54, 10.97], "O97": [0.94, 8.45, 4.29], "O98": [9.76, 8.92, 5.99], "O99": [7.98, 7.35, 9.24], "O100": [2.65, 7.69, 10.85], "O101": [6.69, 8.86, 6.8], "O102": [10.95, -0.05, 6.99], "O103": [2.56, 10.01, 5.87], "O104": [8.41, 10.8, 7.94], "Al105": [1.24, 11.2, 8.58]}}, "gap_in_hse06_ev": 5.22, "gap_in_r2scan_ev": 4.06, "levels": [{"charges": "+1/0", "above_valence_edge_in_hse06_ev": 0.93, "below_conduction_edge_in_hse06_ev": 4.29, "above_valence_edge_in_r2scan_ev": 0.21, "notes_on_hse06": ["Here a carrier lies mainly on the film's atoms beyond the defect's first neighbours at charge +1, in a trap that the film has anyway or that the defect made."]}, {"charges": "0/−1", "above_valence_edge_in_hse06_ev": 4.7, "below_conduction_edge_in_hse06_ev": 0.52, "above_valence_edge_in_r2scan_ev": 3.82, "notes_on_hse06": ["Here a carrier lies mainly on the film's atoms beyond the defect's first neighbours at charge −1, in a trap that the film has anyway or that the defect made."]}], "states_in_hse06": [{"charge": "+1", "unpaired_electrons": 1, "carriers": "some trapped elsewhere in the film", "lowest_of_the_charges_tried_at_fermi_levels": "below 0.93 eV", "formation_energy_in_r2scan_ev": 2.5, "correction_included_in_hse06_ev": -0.12, "bonds_of_the_added_Al": "O at 1.79, O at 1.80, O at 1.83, O at 1.85 Å", "atoms_with_most_spin": [{"atom": "O53", "spin": 0.73, "from_the_added_atom_angstrom": 6.0, "bonds": "Al at 1.85, La at 2.59, La at 2.68 Å"}, {"atom": "O86", "spin": 0.26, "from_the_added_atom_angstrom": 7.6, "bonds": "Al at 1.94, La at 2.37, La at 2.51, La at 2.74 Å"}], "other_minima": [{"uncorrected_energy_over_this_in_hse06_ev": 0.27, "unpaired_electrons": 1}, {"uncorrected_energy_over_this_in_hse06_ev": 0.65, "unpaired_electrons": 1, "carriers": "on or beside the defect"}, {"uncorrected_energy_over_this_in_hse06_ev": 0.89, "unpaired_electrons": 1, "carriers": "on or beside the defect"}], "unpaired_electrons_tried_in_either_method": [1], "starts": {"HSE06": 4, "r²SCAN": 13}, "largest_force_ev_per_angstrom": 0.012, "relaxed_positions_of_atoms_that_moved_over_0.15_angstrom": {"Al13": [3.39, 9.33, 10.27], "Al15": [6.88, 7.42, 7.78], "La32": [4.22, 8.99, 7.44], "La33": [9.79, 6.31, 8.52], "La40": [9.54, 1.76, 7.99], "O46": [8.49, 1.46, 10.15], "O53": [9.17, 4.54, 10.44], "O55": [9.14, 10.05, 10.89], "O56": [5.08, 9.23, 9.79], "O58": [10.55, 8.82, 8.63], "O64": [5.95, 1.43, 3.49], "O74": [2.6, 10.17, 8.9], "O76": [2.57, 1.5, 6.88], "O80": [11.54, 1.12, 9.56], "O82": [0.63, 10.37, 10.68], "O83": [5.28, 6.66, 7.91], "O93": [2.82, 1.29, 9.97], "O99": [7.8, 7.55, 9.26], "O100": [2.61, 7.78, 10.62], "O101": [6.51, 8.86, 6.75], "Al105": [1.49, 11.46, 9.45]}}, {"charge": "0", "unpaired_electrons": 0, "lowest_of_the_charges_tried_at_fermi_levels": "above 0.93 eV and below 4.70 eV", "formation_energy_in_r2scan_ev": 2.7, "bonds_of_the_added_Al": "O at 1.79, O at 1.79, O at 1.83, O at 1.84 Å", "unpaired_electrons_tried_in_either_method": [0], "starts": {"HSE06": 2, "r²SCAN": 13}, "largest_force_ev_per_angstrom": 0.037, "relaxed_positions_of_atoms_that_moved_over_0.15_angstrom": {"Al13": [3.38, 9.32, 10.26], "Al15": [6.91, 7.39, 7.77], "La32": [4.25, 8.98, 7.44], "La40": [9.54, 1.79, 8.07], "O55": [9.12, 9.98, 10.93], "O56": [5.07, 9.22, 9.77], "O58": [10.64, 8.91, 8.64], "O74": [2.6, 10.17, 8.9], "O76": [2.58, 1.51, 6.87], "O80": [11.52, 1.1, 9.57], "O82": [0.63, 10.36, 10.71], "O83": [5.28, 6.67, 7.9], "O93": [2.8, 1.28, 9.98], "O95": [3.22, 10.48, 11.6], "O99": [7.83, 7.42, 9.26], "O100": [2.62, 7.76, 10.6], "O101": [6.54, 8.84, 6.77], "Al105": [1.47, 11.44, 9.47]}}, {"charge": "−1", "unpaired_electrons": 1, "carriers": "some trapped elsewhere in the film", "lowest_of_the_charges_tried_at_fermi_levels": "above 4.70 eV", "formation_energy_in_r2scan_ev": 6.52, "correction_included_in_hse06_ev": 0.35, "bonds_of_the_added_Al": "O at 1.79, O at 1.80, O at 1.83, O at 1.84 Å", "atoms_with_most_spin": [{"atom": "La41", "spin": 0.22, "from_the_added_atom_angstrom": 7.0, "bonds": "O at 2.26, O at 2.31, O at 2.37, O at 2.47, O at 2.50 Å"}, {"atom": "La26", "spin": 0.18, "from_the_added_atom_angstrom": 5.2, "bonds": "O at 2.21, O at 2.44, O at 2.58, O at 2.58, O at 2.60, O at 2.65, O at 2.82, O at 2.98 Å"}, {"atom": "La39", "spin": 0.11, "from_the_added_atom_angstrom": 7.1, "bonds": "O at 2.35, O at 2.51, O at 2.54, O at 2.56, O at 2.71, O at 2.74, O at 2.79 Å"}], "other_minima": [{"uncorrected_energy_over_this_in_hse06_ev": 0.22, "unpaired_electrons": 1}], "unpaired_electrons_tried_in_either_method": [1], "starts": {"HSE06": 3, "r²SCAN": 17}, "largest_force_ev_per_angstrom": 0.019, "relaxed_positions_of_atoms_that_moved_over_0.15_angstrom": {"Al10": [4.01, 0.69, 11.14], "Al13": [3.4, 9.3, 10.26], "Al15": [6.91, 7.38, 7.78], "La24": [7.08, 4.15, 6.36], "La26": [1.47, 1.52, 2.89], "La32": [4.25, 8.98, 7.44], "La39": [10.35, 4.4, 4.73], "La40": [9.56, 1.76, 8.06], "O55": [9.14, 9.97, 10.94], "O56": [5.09, 9.21, 9.76], "O57": [11.03, 3.34, 0.25], "O58": [10.67, 8.92, 8.64], "O64": [5.94, 1.42, 3.51], "O74": [2.62, 10.16, 8.9], "O76": [2.58, 1.49, 6.92], "O80": [11.54, 1.09, 9.58], "O82": [0.66, 10.34, 10.71], "O83": [5.28, 6.68, 7.91], "O93": [2.83, 1.26, 9.98], "O95": [3.26, 10.46, 11.6], "O99": [7.84, 7.43, 9.26], "O100": [2.63, 7.75, 10.59], "Al105": [1.49, 11.43, 9.48]}}]}